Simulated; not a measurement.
{"material": "Hf(0001) on CaO(001) (rock salt structure)", "family": "metal films on oxides and halides", "design": {"metal": "Hf(0001)", "substrate": "CaO(001)"}, "interface": "Hf(0001) on CaO(001) (rock salt structure)", "metal_structure": "hcp", "model": "A clean film on a clean face, at 0 K. It is strained to a common cell with at least six of its atoms to a layer, and never to a smaller one or a multiple of that, even where the two lattices match, so it usually meets the face at many different sites. The work of adhesion is the work to part them, or twice the metal's surface energy if that is less. The contact angle follows from it by the Young–Dupré equation.", "method": "r²SCAN+rVV10 with PAW at 450 eV, in the DFT code. The learned potential PET-MAD searched for the face's reconstruction and the film's placing, and DFT relaxed the lowest that it found, with the ceramic's lower half held and the film's outer layers rigid. There is no dipole correction. Each material's crystal and surface energy, and an insulator's band edges, were calculated once beforehand, and aren't among this design's timed runs.", "check_against_measurements": {"summary": "The work of adhesion was compared with published wetting, mostly read at second hand (Harding 1970, Ogino 1973, Li 1992, Gladkikh 2015, and others). Nearly all is of liquid drops, whose works were divided by 0.78, the median ratio of the liquids' measured tensions to the calculated surface energies. On 46 pairs, changes were 0.73 J/m² off, against 0.84 for predicting none, but changes of substrate alone were no better than predicting none, and Fe, Co and Ni on silica came out about 1 J/m² too low. So the least change is supported only for a change of metal. A single contact angle, fitted to all pairs, does better, at 0.60. Pairs that reacted in the laboratory were left out, though some are allowed here, such as Ti on MgO. The angle was not scored, and the height and the barrier are unchecked. Three pairs that were found later, on Y₂O₃ and BaTiO₃, were missed by 0.4 to 0.6 J/m², and leave those figures nearly as they are. Only 16 of the listed crystals were compared, so the rest are unchecked, as are films of Sb, Bi and compounds.", "properties": {"work of adhesion": {"bar": "missed, with an error in a change of 0.73 J/m² where at most 0.45 was allowed, and 73% of signs right where 80% were needed", "least_change_taken_as_resolved": "0.8 J/m²"}}, "failed": {"a work of adhesion's change between two substrates": "an error in a change of 0.68 J/m², against a bar of 0.45 and 0.60 for predicting no change"}}, "work_of_adhesion_J_per_m2": 1.09, "work_to_part_J_per_m2": 1.09, "work_to_part_before_sides_relax_J_per_m2": 2.29, "work_to_part_by_PET_MAD_J_per_m2": 0.89, "given_back_as_sides_relax_J_per_m2": {"film": 0.65, "ceramic": 0.54}, "contact_angle_degrees": 120, "metal_surface_energy_J_per_m2": 2.17, "ceramic_surface_energy_mean_of_both_faces_J_per_m2": 0.93, "first_layer_above_highest_ceramic_atom_angstrom": 2.54, "first_layer_to_nearest_ceramic_atom": {"Hf–Ca": {"least_angstrom": 3.19, "mean_angstrom": 3.33, "film_atoms": 14, "film_atoms_near_the_least": 13, "near_means_within_angstrom": 0.35}, "Hf–O": {"least_angstrom": 2.12, "mean_angstrom": 3.12, "film_atoms": 14, "film_atoms_near_the_least": 6, "near_means_within_angstrom": 0.35}}, "in_the_top_angstrom_of_a_cell_of_the_bare_face": "1 Ca and 1 O", "area_angstrom2": 125.7, "film_principal_strains": [0.0609, -0.0375], "angle_as_laid_between_film_shortest_in_plane_bond_and_face_shortest_repeat_degrees": 13.0, "k_mesh": [3, 2, 1], "electron_barrier_with_HSE06_edges_eV": 1.31, "ceramic_HSE06_gap_on_its_mesh_eV": 5.31, "barrier_range_over_the_middle_atoms_eV": 0.98, "barrier_definition": "The bulk's HSE06 conduction edge, lined up on the electrostatic potential at the slab's middle atoms, less the slab's r²SCAN+rVV10 Fermi level. The range is the span of those atoms' line-ups. That span is between single sites of a thin, relaxed slab, and isn't the mean's error. In 173 test designs the innermost atoms alone moved the mean by at most about 0.25 eV.", "bulk_HSE06_and_r2SCAN_edges_seconds_on_16_CPUs": 8, "structure_relaxed_by_PET_MAD": {"cell_angstrom": [[3.38, 10.139, 0.0], [-10.139, 6.76, 0.0], [0.0, 0.0, 28.805]], "elements": ["Ca", "Ca", "Ca", "Ca", "Ca", "Ca", "Ca", "Ca", "Ca", "Ca", "Ca", "O", "O", "O", "O", "O", "O", "O", "O", "O", "O", "O", "Ca", "Ca", "Ca", "Ca", "Ca", "Ca", "Ca", "Ca", "Ca", "Ca", "Ca", "O", "O", "O", "O", "O", "O", "O", "O", "O", "O", "O", "Ca", "Ca", "Ca", "Ca", "Ca", "Ca", "Ca", "Ca", "Ca", "Ca", "Ca", "O", "O", "O", "O", "O", "O", "O", "O", "O", "O", "O", "Ca", "Ca", "Ca", "Ca", "Ca", "Ca", "Ca", "Ca", "Ca", "Ca", "Ca", "O", "O", "O", "O", "O", "O", "O", "O", "O", "O", "O", "Hf", "Hf", "Hf", "Hf", "Hf", "Hf", "Hf", "Hf", "Hf", "Hf", "Hf", "Hf", "Hf", "Hf", "Hf", "Hf", "Hf", "Hf", "Hf", "Hf", "Hf", "Hf", "Hf", "Hf", "Hf", "Hf", "Hf", "Hf", "Hf", "Hf", "Hf", "Hf", "Hf", "Hf", "Hf", "Hf", "Hf", "Hf", "Hf", "Hf", "Hf", "Hf", "Hf", "Hf", "Hf", "Hf", "Hf", "Hf", "Hf", "Hf", "Hf", "Hf", "Hf", "Hf", "Hf", "Hf"], "positions_angstrom": [[-5.07, 8.449, 5.5], [-5.07, 11.829, 5.5], [-5.07, 15.208, 5.5], [-1.69, 5.069, 5.5], [-1.69, 8.449, 5.5], [-1.69, 11.829, 5.5], [-5.07, 5.069, 5.5], [-8.45, 8.449, 5.5], [-8.45, 11.829, 5.5], [1.69, 8.449, 5.5], [-1.69, 1.689, 5.5], [-6.76, 10.139, 5.522], [-6.76, 13.518, 5.522], [-6.76, 16.898, 5.522], [-3.38, 6.759, 5.522], [-3.38, 10.139, 5.522], [-3.38, 13.518, 5.522], [-6.76, 6.759, 5.522], [-0.0, 3.379, 5.522], [-0.0, 6.759, 5.522], [0.0, 10.139, 5.522], [-3.38, 3.379, 5.522], [-6.76, 6.76, 7.859], [-6.76, 10.139, 7.859], [-6.76, 13.519, 7.859], [-3.38, 3.38, 7.859], [-3.38, 6.76, 7.859], [-3.38, 10.139, 7.859], [-3.38, 13.519, 7.859], [0.0, 0.0, 7.859], [-0.0, 3.38, 7.859], [-0.0, 6.76, 7.859], [0.0, 10.139, 7.859], [-5.07, 8.45, 7.859], [-5.07, 11.829, 7.859], [-5.07, 15.209, 7.859], [-1.69, 5.07, 7.859], [-1.69, 8.45, 7.859], [-1.69, 11.829, 7.859], [-5.07, 5.07, 7.859], [-8.45, 8.45, 7.859], [1.69, 5.07, 7.859], [1.69, 8.45, 7.859], [-1.69, 1.69, 7.859], [-5.074, 8.463, 10.241], [-5.072, 11.848, 10.226], [-5.058, 15.191, 10.224], [-1.68, 5.06, 10.243], [-1.669, 8.471, 10.26], [-1.687, 11.835, 10.302], [-5.085, 5.057, 10.26], [-8.446, 8.432, 10.206], [1.698, 5.081, 10.207], [1.681, 8.467, 10.23], [-1.687, 1.672, 10.236], [-6.697, 10.138, 10.292], [-6.737, 13.492, 10.252], [-0.023, 0.03, 10.256], [-3.38, 6.765, 10.372], [-3.408, 10.116, 10.388], [-3.365, 13.512, 10.336], [-6.68, 6.76, 10.312], [-0.055, 3.378, 10.278], [-0.074, 6.762, 10.31], [-0.014, 10.15, 10.343], [-3.352, 3.414, 10.397], [-6.885, 6.757, 12.737], [-6.884, 10.119, 12.684], [-6.827, 13.6, 12.647], [-3.416, 3.301, 12.817], [-3.364, 6.773, 12.696], [-3.343, 10.247, 12.799], [-3.415, 13.559, 12.894], [-10.059, 6.68, 12.652], [0.131, 3.382, 12.642], [0.126, 6.746, 12.723], [0.045, 10.108, 12.899], [-5.062, 8.556, 13.072], [-5.276, 11.876, 13.117], [-5.05, 15.178, 12.451], [-1.661, 4.999, 13.029], [-1.714, 8.359, 13.036], [-1.699, 11.855, 12.561], [-5.026, 5.212, 13.068], [-8.429, 8.434, 12.441], [-8.439, 11.83, 12.44], [1.686, 8.472, 12.472], [-1.5, 1.655, 13.078], [-3.808, 14.108, 16.119], [-4.424, 17.303, 15.976], [-7.878, 18.613, 15.165], [-10.67, 19.746, 16.057], [-1.643, 18.808, 15.206], [-5.343, 20.463, 15.857], [-8.303, 21.76, 15.148], [-1.525, 15.703, 15.206], [-2.239, 22.028, 15.192], [-5.922, 23.578, 15.96], [-8.616, 25.012, 15.177], [-3.331, 25.407, 15.864], [-6.477, 26.776, 16.162], [0.515, 21.062, 15.996], [-1.823, 14.229, 18.345], [-2.428, 17.256, 18.159], [-5.732, 18.624, 18.249], [-8.698, 19.681, 18.186], [-0.133, 19.186, 18.194], [-3.143, 20.286, 17.954], [-6.463, 21.743, 18.264], [-9.557, 22.808, 18.042], [-0.91, 22.351, 18.292], [-3.877, 23.474, 18.11], [-7.215, 24.845, 18.281], [-5.023, 15.49, 18.354], [-7.964, 16.536, 18.306], [-7.91, 28.038, 18.394], [-3.702, 14.089, 20.792], [-4.426, 17.227, 20.792], [-7.564, 18.434, 20.792], [-10.703, 19.641, 20.792], [-2.012, 19.158, 20.792], [-5.15, 20.366, 20.792], [-8.289, 21.573, 20.792], [-1.288, 16.02, 20.792], [-2.736, 22.297, 20.792], [-5.874, 23.504, 20.792], [-9.013, 24.711, 20.792], [-3.46, 25.435, 20.792], [-6.599, 26.642, 20.792], [0.402, 21.09, 20.792], [-1.851, 14.33, 23.306], [-2.575, 17.469, 23.306], [-5.714, 18.676, 23.306], [-8.852, 19.883, 23.306], [-0.161, 19.4, 23.306], [-3.299, 20.607, 23.306], [-6.438, 21.814, 23.306], [-9.576, 23.021, 23.306], [-0.885, 22.538, 23.306], [-4.024, 23.745, 23.306], [-7.162, 24.952, 23.306], [-4.989, 15.537, 23.306], [-8.128, 16.744, 23.306], [-7.886, 28.091, 23.306]]}, "structure_relaxed_by_DFT": {"cell_angstrom": [[3.38, 10.139, 0.0], [-10.139, 6.76, 0.0], [0.0, 0.0, 28.805]], "elements": ["Ca", "Ca", "Ca", "Ca", "Ca", "Ca", "Ca", "Ca", "Ca", "Ca", "Ca", "O", "O", "O", "O", "O", "O", "O", "O", "O", "O", "O", "Ca", "Ca", "Ca", "Ca", "Ca", "Ca", "Ca", "Ca", "Ca", "Ca", "Ca", "O", "O", "O", "O", "O", "O", "O", "O", "O", "O", "O", "Ca", "Ca", "Ca", "Ca", "Ca", "Ca", "Ca", "Ca", "Ca", "Ca", "Ca", "O", "O", "O", "O", "O", "O", "O", "O", "O", "O", "O", "Ca", "Ca", "Ca", "Ca", "Ca", "Ca", "Ca", "Ca", "Ca", "Ca", "Ca", "O", "O", "O", "O", "O", "O", "O", "O", "O", "O", "O", "Hf", "Hf", "Hf", "Hf", "Hf", "Hf", "Hf", "Hf", "Hf", "Hf", "Hf", "Hf", "Hf", "Hf", "Hf", "Hf", "Hf", "Hf", "Hf", "Hf", "Hf", "Hf", "Hf", "Hf", "Hf", "Hf", "Hf", "Hf", "Hf", "Hf", "Hf", "Hf", "Hf", "Hf", "Hf", "Hf", "Hf", "Hf", "Hf", "Hf", "Hf", "Hf", "Hf", "Hf", "Hf", "Hf", "Hf", "Hf", "Hf", "Hf", "Hf", "Hf", "Hf", "Hf", "Hf", "Hf"], "positions_angstrom": [[-5.07, 8.449, 5.5], [-5.07, 11.829, 5.5], [-5.07, 15.208, 5.5], [-1.69, 5.069, 5.5], [-1.69, 8.449, 5.5], [-1.69, 11.829, 5.5], [-5.07, 5.069, 5.5], [-8.45, 8.449, 5.5], [-8.45, 11.829, 5.5], [1.69, 8.449, 5.5], [-1.69, 1.689, 5.5], [-6.76, 10.139, 5.522], [-6.76, 13.518, 5.522], [-6.76, 16.898, 5.522], [-3.38, 6.759, 5.522], [-3.38, 10.139, 5.522], [-3.38, 13.518, 5.522], [-6.76, 6.759, 5.522], [0.0, 3.379, 5.522], [0.0, 6.759, 5.522], [0.0, 10.139, 5.522], [-3.38, 3.379, 5.522], [-6.76, 6.76, 7.859], [-6.76, 10.139, 7.859], [-6.76, 13.519, 7.859], [-3.38, 3.38, 7.859], [-3.38, 6.76, 7.859], [-3.38, 10.139, 7.859], [-3.38, 13.519, 7.859], [0.0, 0.0, 7.859], [0.0, 3.38, 7.859], [0.0, 6.76, 7.859], [0.0, 10.139, 7.859], [-5.07, 8.45, 7.859], [-5.07, 11.829, 7.859], [-5.07, 15.209, 7.859], [-1.69, 5.07, 7.859], [-1.69, 8.45, 7.859], [-1.69, 11.829, 7.859], [-5.07, 5.07, 7.859], [-8.45, 8.45, 7.859], [1.69, 5.07, 7.859], [1.69, 8.45, 7.859], [-1.69, 1.69, 7.859], [-5.074, 8.461, 10.253], [-5.069, 11.851, 10.248], [-5.061, 15.198, 10.213], [-1.677, 5.058, 10.257], [-1.663, 8.473, 10.273], [-1.688, 11.833, 10.279], [-5.089, 5.05, 10.266], [-8.448, 8.431, 10.204], [1.702, 5.085, 10.205], [1.687, 8.469, 10.217], [-1.689, 1.672, 10.244], [-6.696, 10.137, 10.266], [-6.733, 13.491, 10.222], [-0.021, 0.036, 10.223], [-3.375, 6.762, 10.348], [-3.405, 10.11, 10.364], [-3.368, 13.516, 10.288], [-6.678, 6.76, 10.284], [-0.053, 3.378, 10.258], [-0.069, 6.76, 10.288], [-0.009, 10.148, 10.292], [-3.35, 3.414, 10.36], [-6.902, 6.757, 12.722], [-6.876, 10.118, 12.643], [-6.818, 13.611, 12.628], [-3.437, 3.276, 12.8], [-3.367, 6.756, 12.647], [-3.325, 10.27, 12.792], [-3.419, 13.571, 12.858], [-10.065, 6.688, 12.641], [0.136, 3.377, 12.616], [0.165, 6.747, 12.714], [0.054, 10.11, 12.865], [-5.061, 8.513, 13.064], [-5.254, 11.858, 13.066], [-5.061, 15.197, 12.41], [-1.664, 5.002, 13.026], [-1.709, 8.346, 13.033], [-1.694, 11.846, 12.49], [-5.025, 5.193, 13.05], [-8.436, 8.442, 12.416], [-8.428, 11.818, 12.416], [1.699, 8.474, 12.416], [-1.514, 1.672, 13.081], [-3.823, 14.079, 16.048], [-4.451, 17.235, 15.964], [-7.909, 18.626, 15.184], [-10.725, 19.719, 16.016], [-1.645, 18.797, 15.187], [-5.337, 20.39, 15.85], [-8.324, 21.746, 15.134], [-1.512, 15.692, 15.178], [-2.243, 22.008, 15.156], [-5.912, 23.531, 15.952], [-8.62, 24.975, 15.136], [-3.352, 25.366, 15.845], [-6.553, 26.821, 16.109], [0.498, 21.018, 15.976], [-1.886, 14.259, 18.264], [-2.47, 17.261, 18.129], [-5.78, 18.561, 18.183], [-8.729, 19.653, 18.127], [-0.163, 19.136, 18.132], [-3.152, 20.26, 17.915], [-6.512, 21.695, 18.196], [-9.595, 22.8, 18.025], [-0.965, 22.332, 18.203], [-3.893, 23.394, 18.042], [-7.286, 24.841, 18.19], [-5.062, 15.417, 18.292], [-7.998, 16.472, 18.226], [-7.943, 28.03, 18.328], [-3.714, 14.105, 20.703], [-4.438, 17.244, 20.703], [-7.577, 18.451, 20.703], [-10.715, 19.658, 20.703], [-2.024, 19.175, 20.703], [-5.162, 20.382, 20.703], [-8.301, 21.589, 20.703], [-1.3, 16.037, 20.703], [-2.748, 22.313, 20.703], [-5.887, 23.52, 20.703], [-9.025, 24.727, 20.703], [-3.473, 25.452, 20.703], [-6.611, 26.659, 20.703], [0.39, 21.106, 20.703], [-1.863, 14.347, 23.216], [-2.588, 17.485, 23.216], [-5.726, 18.692, 23.216], [-8.864, 19.899, 23.216], [-0.173, 19.416, 23.216], [-3.312, 20.624, 23.216], [-6.45, 21.83, 23.216], [-9.588, 23.038, 23.216], [-0.898, 22.555, 23.216], [-4.036, 23.762, 23.216], [-7.174, 24.969, 23.216], [-5.002, 15.554, 23.216], [-8.14, 16.761, 23.216], [-7.899, 28.107, 23.216]]}, "notes_on_the_results": {"warnings": ["The ceramic's top, from which the height is taken, is at its highest O, and 0.46 Å above the bare face's. Of the atoms in its outer 1 Å, 6 of 11 O have risen by 0.43 to 0.48 Å, 5 of 11 Ca have risen by 0.10 to 0.25 Å and 5 of 11 O have sunk by 0.11 to 0.19 Å. The rest have kept their heights within 0.1 Å."]}, "run_times": ["search of a film's placings with PET-MAD (144 atoms): 151 s on 16 vCPUs (AMD EPYC).", "r²SCAN+rVV10 relaxation of a slab, 5 runs (56 to 144 atoms): 69 to 2,266 s each on 16 vCPUs (AMD EPYC).", "r²SCAN+rVV10 levels of a slab (144 atoms): 289 s on 16 vCPUs (AMD EPYC)."]}